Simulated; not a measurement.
{"formula": "Mn2NiZn", "space_group": "P4mm", "property": "orbital make-up of the electronic states", "method": {"name": "r²SCAN, with Löwdin's projections of the states", "program": "our DFT code", "known_error": "In our tests on 61 crystals, our DFT code and VASP agreed within 0.05 eV on a centre and 1 point on a share nine times in ten, but another choice of orbitals often changes a share by 10 to 60% of itself, and typically moves a centre by 0.1 eV, or by 0.3 for an early metal's d and 0.7 for a metal's p."}, "notes": ["Our DFT code projects the states on free atoms' orbitals, made orthogonal by Löwdin's method, and our own script averages over energy, so counts and shares are approximate.", "A shell's centre is the mean energy of the middle 80% of its filled states, over all its element's atoms, and its marks are the means around their 10% and 90% points. Its count includes its share of the bonds, so a formally empty shell has one too.", "In our tests against measurement (in arXiv:1505.05245 and arXiv:2007.11150), r²SCAN put the d states of Zn and Cd 1.6 to 3.2 eV too high.", "Energies are from the Fermi level, and states are counted down to −12 eV, or −17 for Zn 3d. A shell may have gaps between its marks, so its centre is a mean and needn't be a level. Weight in a distant band can pull a mark far out, and the centre too.", "Densities of states are of both spins, and are converged to about 5%, except beside narrow peaks and in dips. Those at the Fermi level are averaged over about 0.1 eV, so beside a steep edge they take in its tail.", "The rest of the states lies in shells that aren't named, such as most elements' outer s, or in no orbital, as between the atoms. Most metals' empty p shells aren't projected on, so their neighbours' counts and shares take in part of that weight.", "The remaining notes are on the crystal's structure and ground state.", "r²SCAN can give a metal moments that are too large, or that the real one lacks, and can choose the wrong order.", "r²SCAN's large moments on Mn made several metals' volumes over 5% too large in our tests."], "values": {"filled_shells": {"Mn 3d": {"electrons_per_atom": 5.6, "centre_eV": -3.31, "lower_mark_eV": -4.6, "upper_mark_eV": -1.4}, "Ni 3d": {"electrons_per_atom": 9.0, "centre_eV": -1.92, "lower_mark_eV": -3.6, "upper_mark_eV": -1.0}, "Zn 3d": {"electrons_per_atom": 9.9, "centre_eV": -7.59, "lower_mark_eV": -7.8, "upper_mark_eV": -7.1}}, "states_at_the_fermi_level_per_eV_per_atom": 0.49, "mean_states_per_eV_per_atom_in_ranges_from_the_fermi_level": {"−1.5 to 0 eV": 0.79, "−0.3 to 0 eV": 0.52, "0 to 0.3 eV": 0.42, "0 to 1.5 eV": 0.81}, "shares_at_the_fermi_level_percent": {"Ni 3d": 35, "Mn 3d": 34, "the rest": 31}, "states_at_the_fermi_level_per_eV_per_atom_of_its_element": {"Mn 3d": 0.34, "Ni 3d": 0.68, "Zn 3d": 0.008}}, "structure": {"cell": {"a": 3.071, "c": 5.501}, "sites": [["Mn", "1a", 0, 0, 0], ["Mn", "1b", 0.5, 0.5, 0.2537], ["Ni", "1a", 0, 0, 0.497], ["Zn", "1b", 0.5, 0.5, 0.7268]], "relaxed_in": "r²SCAN", "starting_structure": "a calculated one from the Alexandria database"}, "ground_state": {"method": "r²SCAN", "program": "our DFT code", "energy_above_hull_meV_per_atom": 23, "magnetic_order": "antiferromagnetic"}, "notes_on_the_results": {"notes": ["Within 1.5 eV of the Fermi level the density of states, per eV and atom and averaged over about 0.1 eV, is highest (1.75) at the lower end of that range. Within 1.5 eV of the Fermi level it is lowest (0.36) at −0.45 eV."]}, "run_times": {"this_property": ["Our DFT code, r²SCAN single point with density of states (8 atoms, 576 k-points, 2,646-point k-mesh for the density of states, spin-polarised): 38 s on 16 vCPUs (AMD EPYC)."]}}